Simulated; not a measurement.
{"material": "amorphous Ti₈₈Bi₁₂ oxide", "nominal_atomic_percent": {"Bi": 4.08, "O": 65.99, "Ti": 29.93}, "how_its_cells_were_made": "The learned potential PET-MAD-S 1.6 cooled 6 melts of about 100 atoms (starting temperature 2900 to 3500 K) at 63 to 77 K/ps, with its pressure corrected to DFT's, to 45% of their starting temperature, and then to 300 K in a few ps. VASP, in r²SCAN+rVV10 without spin, then relaxed each glass's atoms and volume at 0 K. Springs kept the hot anions from pairing. So fast a quench leaves more disorder than a real glass has, and the composition may really crystallise or unmix.", "cell": "Number 3 of 6. One cell's values scatter about the glass's.", "atoms_in_the_cell": {"Bi": 4, "O": 66, "Ti": 30}, "structure": {"method": "A learned potential's quench, last relaxed in r²SCAN+rVV10 by our DFT code.", "cubic_cell_side_angstrom": 10.662, "positions_angstrom": {"Bi": [[4.15, 3.12, 0.78], [5.27, 9.87, 8.64], [4.7, 5.59, 3.85], [2.06, 7.64, 4.94]], "O": [[0.32, 8.29, 3.92], [6.54, 5.33, 2.05], [7.77, 9.97, 8.56], [2.82, 9.35, 1.15], [4.07, 7.85, 8.77], [3.45, 5.54, 8.2], [9.33, 4.24, 7.03], [3.0, 4.57, 4.96], [6.72, 10.49, 0.17], [8.47, 4.2, 4.11], [10.06, 0.53, 4.15], [5.55, 8.57, 1.7], [1.1, 0.86, 0.12], [3.8, 4.9, 2.02], [2.31, 4.24, 0.14], [0.2, 8.81, 1.28], [2.42, 2.1, 2.49], [8.75, 9.13, 3.77], [1.22, 4.28, 7.07], [2.09, 6.9, 0.12], [6.09, 7.82, 4.05], [8.47, 6.79, 3.06], [7.72, 5.59, 10.16], [3.52, 9.33, 4.22], [2.23, 1.75, 5.33], [4.86, 9.4, 6.52], [8.84, 4.3, 1.68], [7.99, 7.39, 5.87], [7.72, 3.04, 8.78], [7.99, 8.16, 0.98], [6.6, 2.34, 1.6], [9.49, 8.59, 9.5], [9.11, 6.47, 8.02], [1.41, 7.21, 7.14], [6.54, 7.87, 7.85], [6.19, 1.25, 7.95], [0.75, 5.77, 9.01], [10.55, 2.47, 2.17], [4.4, 0.36, 2.14], [1.85, 9.55, 6.05], [4.54, 3.09, 6.61], [1.44, 8.66, 9.16], [0.88, 5.2, 2.65], [9.06, 0.97, 9.79], [1.37, 10.65, 2.88], [10.64, 3.09, 4.62], [10.55, 3.18, 9.93], [10.49, 6.17, 5.32], [0.68, 0.35, 8.12], [7.02, 3.29, 6.29], [3.07, 7.15, 2.72], [7.27, 9.87, 5.86], [7.51, 1.84, 4.35], [3.39, 0.25, 7.75], [2.38, 2.67, 8.41], [8.87, 1.36, 6.52], [3.5, 1.04, 10.41], [4.81, 0.94, 4.98], [9.8, 8.93, 6.73], [6.97, 10.37, 3.09], [10.07, 6.36, 0.61], [4.89, 6.78, 6.1], [5.59, 3.59, 3.8], [9.32, 0.11, 1.38], [6.36, 5.11, 7.93], [4.96, 3.48, 9.52]], "Ti": [[6.16, 0.57, 1.73], [1.13, 1.68, 3.77], [2.68, 3.39, 6.21], [10.23, 1.7, 0.44], [3.59, 10.51, 5.75], [2.23, 0.98, 8.95], [8.81, 3.14, 5.66], [7.17, 8.46, 2.65], [2.41, 6.98, 8.83], [8.06, 1.19, 8.17], [5.83, 2.42, 5.15], [6.27, 8.25, 5.81], [5.81, 3.14, 8.05], [0.07, 5.71, 7.09], [9.31, 7.38, 4.54], [2.24, 5.74, 1.56], [0.3, 7.8, 10.55], [8.26, 0.18, 4.71], [1.31, 4.01, 9.25], [10.17, 4.06, 3.05], [2.61, 0.5, 1.38], [10.4, 9.77, 2.84], [8.06, 4.89, 8.55], [5.01, 6.46, 7.84], [0.76, 9.34, 7.51], [8.38, 6.15, 1.09], [8.47, 9.89, 10.54], [7.24, 3.82, 2.61], [3.93, 8.84, 2.44], [8.47, 8.23, 7.78]]}}, "density": {"method": "The volume that VASP's r²SCAN+rVV10 gave after the learned potential's quench.", "known_error": "It was 4% from the measured density (root mean square) in 45 oxide glasses and dense films.", "g_per_cm3": 4.56}, "thermal_conductivity": {"method": "Calculated by the harmonic theory of Allen and Feldman, in r²SCAN+rVV10 without spin, by our plane-wave PAW DFT code. That relaxed the cell's atoms again at its volume, to 0.003 eV/Å, and found its force constants by perturbation theory, at 500 eV and Γ. They were interpolated to 4×4×4 wavevectors, with the long-ranged forces of the Born charges. A mode's diffusivity sums its couplings to the others by the heat flux, and we gave that sum's delta function a Gaussian's standard deviation of 1.2 meV, which is four spacings of the lower half of the modes. The modes have Bose–Einstein statistics, and the structure is frozen at every temperature. Anharmonicity, the long free paths of sound waves, any electrons' heat and a film's interfaces are left out.", "known_error": "It usually reads low, and it failed its check on films. For about 55 bulk oxide glasses at room temperature, it gave a median 0.8 of the measured value, and 0.65 to 1.1 for eight in ten. About a quarter of those were measured as diffusivities, which we multiplied by our own heat capacities. For 19 oxide and nitride films the median was 0.8 too, but that range was 0.5 to 1.6, and it predicted the changes between one laboratory's films no better than assuming none. In–Zn and In–Ga–Zn oxides read 0.45 to 0.75, and no oxide of Hf or Zr could be checked. Other temperatures are nearly unchecked, and the cold values can be much lower still, as Si₃N₄'s was at 100 K.", "at_300_k_w_per_m_k": 1.02, "along_x_y_and_z_at_300_k_w_per_m_k": [1.07, 1.01, 0.987], "by_temperature_w_per_m_k": {"100 K": 0.445, "150 K": 0.662, "200 K": 0.823, "250 K": 0.939, "300 K": 1.02, "400 K": 1.13, "500 K": 1.19, "600 K": 1.22}}, "dielectric_response": {"method": "Perturbation theory in r²SCAN+rVV10 by our DFT code, on a shifted 2×2×2 mesh, with the ions' part from the harmonic modes at Γ. One soft mode can dominate that part in a cell.", "known_error": "These weren't themselves checked against measurements. In 356 oxide cells both constants were a median 2% above those of a method in VASP, whose static constant erred by about 25% against measured oxides. That one was 1.6 to 1.8 times too high for five of nine films with much La or Zr, and only 0.4 to 0.6 of the four highest measured constants, those of Nb₂O₅, SrTa₂O₆, LaLuO₃ and a bismuth borate.", "electronic_dielectric_constant": 5.48, "static_dielectric_constant": 29.0, "mean_born_charges_e": {"Bi": 4.83, "O": -2.67, "Ti": 5.23}}, "run_times": ["r²SCAN+rVV10 relaxation, perturbation theory with a field and Allen–Feldman sums in our DFT code (100 atoms): 649 s on 16 vCPUs (AMD EPYC)."]}